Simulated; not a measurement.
{"formula": "Ce3Ga3Ge2O10S3", "space_group": "P-62c", "property": "relaxed structure and ground state", "method": {"name": "vdW-DF3-opt2", "program": "VASP 6.6.1", "in_general": "The crystal is relaxed with density functional theory in VASP, a plane-wave PAW code, using vdW-DF3-opt2, a nonlocal van der Waals functional, with spin. DFT starts from a learned potential's guess (PET-MAD or PET-OMat) where that lies near the starting structure, and from the starting structure too where the guess goes far. A few collinear magnetic orders are tried wherever a moment survives, and the relaxation keeps the starting symmetry unless such an order lowers it. All this is at 0 K, for perfectly ordered crystals, without zero-point energy, spin–orbit coupling or a Hubbard U. VASP gives the energies, forces and stresses, and our own optimiser moves the atoms and the cell, with the stress corrected for the finite cutoff.", "caveats": ["A partly filled f shell can have several states, which VASP didn't search, so this one may not be the lowest. We haven't tested this functional against measurements on such crystals.", "The ground state's runs didn't search the filling of the open d or f shell, so a state of lower energy, perhaps with a gap, may have been missed.", "The starting structure is from Yan et al., Dalton Transactions, 2025, doi:10.1039/d5dt01100k."]}, "notes": ["Ce's 4f electrons are in the valence. Functionals often place such levels poorly, and we haven't tested vdW-DF3-opt2 on them.", "A partly filled f shell can have several states, which VASP didn't search, so this one may not be the lowest. We haven't tested this functional against measurements on such crystals."], "caution": "Some of these results are doubtful; see the notes after them.", "values": {"volume_Å3_per_atom": 15.55, "density_g_per_cm3": 5.24, "formation_energy_eV_per_atom": -2.212, "band_gap_eV": 0.0, "magnetic_order": "ferromagnetic", "net_spin_moment_μB_per_formula_unit": 3.0, "largest_atomic_spin_moment_μB": 0.91}, "structure": {"cell": {"a": 10.113, "c": 7.375}, "sites": [["Ce", "6h", 0.0282, 0.3826, 0.25], ["Ga", "6g", 0.8084, 0, 0], ["Ge", "4f", "1/3", "2/3", 0.0064], ["O", "2c", "1/3", "2/3", 0.25], ["O", "6g", 0.1786, 0, 0], ["O", "12i", 0.1587, 0.5022, 0.5376], ["S", "6h", 0.0186, 0.688, 0.25]], "relaxed_in": "vdW-DF3-opt2", "starting_structure": "a measured one, from a paper's table", "before_relaxation": {"space_group": "P-62c", "cell": {"a": 10.099, "c": 7.474}, "sites": [["Ce", "6h", 0.0232, 0.3805, 0.25], ["Ga", "6g", 0.8097, 0, 0], ["Ge", "4f", "1/3", "2/3", 0.0131], ["O", "2c", "1/3", "2/3", 0.25], ["O", "6g", 0.177, 0, 0], ["O", "12i", 0.1599, 0.5038, 0.5337], ["S", "6h", 0.014, 0.6902, 0.25]]}}, "notes_on_the_results": {"notes": ["Relaxed Ce₃Ga₃Ge₂O₁₀S₃: space group P-62c, 42 atoms in the primitive cell, 15.55 Å³ per atom, 5.24 g/cm³", "Neighbours: Ce has 7 O at 2.33 to 2.98 Å and 2 S at 3.14 and 3.17 Å [1 more S at 3.86 Å]. Ga has 2 O at 1.88 Å (113° apart) and 2 S at 2.27 Å [GaO₂S₂ tetrahedron, angles 105 to 113°]. Ge has 4 O (3 at 1.75 and 1 at 1.80 Å) [GeO₄, with angles of 101 and 117°]. O1 has 2 Ge at 1.80 Å (180° apart) and 3 Ce at 2.98 Å. O2 has 2 Ga at 1.88 Å (127° apart) and 2 Ce at 2.67 Å. O3 has 1 Ge at 1.75 Å and 2 Ce at 2.33 and 2.47 Å. S has 2 Ga at 2.27 Å (109° apart) and 2 Ce at 3.14 and 3.17 Å. The shortest Ga–Ga distance is 3.36 Å, Ce–Ge 3.48 Å, Ge–Ge 3.59 Å, Ce–Ga 3.61 Å and Ce–Ce 3.72 Å.", "Formation energy: −2.212 eV per atom, from fcc Ce (space group Fm-3m), α-Ga (space group Cmce), Ge (space group Fd-3m), O₂ molecules and orthorhombic S₈ (space group Fddd).", "Magnetism: undecided, since a doubled cell would be over our limit of 80 atoms, and so no order that alternates from cell to cell was tried. The results here are for the lowest order that was found without doubling the cell, which is ferromagnetic, with a net moment of 3.00 μB per formula unit (μ₀M = 0.107 T). There too, the lowest states are too close to rank with confidence. The moments within atomic spheres, whose radii are about 0.4 of each atom's shortest bond and so grow with it, are Ce 0.91 μB.", "This is the lowest state found from five collinear starts. On the structure relaxed from parallel spins, rougher runs with fewer k-points give the states these energies in meV per Ce, by the share of Ce–Ce pairs that are opposed: parallel, 0; none at 3.72 Å and 2/3 at 5.17 Å, +2.3; 2/3 at 3.72 Å and 2/3 at 5.17 Å, +25; all at 3.72 Å and none at 5.17 Å, +34. With the full k-points, and relaxed only where that promised a gain, the best other state lies 2.3 meV per Ce higher. The list leaves out the state without moments, which lies at +240.", "Band gap (vdW-DF3-opt2): none, or under 0.05 eV. Its Fermi level lies about 0.2 eV above a gap of about 2.8 eV, with 6 electrons between them for every 42 atoms. The density of states at the Fermi level, averaged over about 0.1 eV, is 1.19 per eV per atom. Its spin polarisation is 100%, in favour of the majority spin. It is on the verge of being a half-metal, and isn't counted as one: the minority spin has a gap of 3.04 eV, with the Fermi level within 0.05 eV of its upper edge."]}, "run_times": {"this_calculation": ["The learned potential PET-MAD, first guess at the structure, which DFT may not use (42 atoms): 15 s on 4 vCPUs (AMD EPYC).", "VASP, vdW-DF3-opt2 single point, 9 runs (42 atoms): from 4.0 min (36 k-points, light settings) to 6.1 h (96 k-points, spin-polarised) on 32 vCPUs, summing to 14 h.", "The learned potential PET-OMat, finite-difference Hessian to precondition DFT's relaxation, 2 runs (42 atoms): 11 to 23 s each on 4 vCPUs (AMD EPYC).", "VASP, vdW-DF3-opt2 relaxation (42 atoms, 36 k-points, spin-polarised, 4 steps): 61 min on 32 vCPUs (AMD EPYC).", "VASP, vdW-DF3-opt2 relaxation, unfinished (42 atoms, 96 k-points, spin-polarised): 5.0 h on 32 vCPUs (AMD EPYC).", "VASP, vdW-DF3-opt2 single point with band energies (42 atoms, 96 k-points, bands at 56 k-points, spin-polarised): 62 min on 32 vCPUs (Intel Xeon).", "Together these used 675 vCPU-hours."]}}